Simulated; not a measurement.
{"compound": "Zr2(C7H17N2O)2(OEt)6", "formula": "C26H64N4O8Zr2", "g_per_mol": 743.3, "ligands_with_charges_guessed_from_their_bond_lengths": {"C7H17N2O": "CN(C)CC([O-])CN(C)C, bound by 1 N and 1 O in the start", "OEt": "CC[O-], bound 4 by 1 O, 2 by 1 O to 2 metal atoms in the start"}, "crystal": "This packing is hypothetical. The start is the measured structure of Ti2(C7H17N2O)2(OEt)6 (at 150 K, Hollingsworth et al., 2008, doi:10.1039/b712375b; COD 7003109), with its Ti replaced by Zr. A real crystal of the compound, if there is one, may pack or join in another way, which would probably make it less volatile. Some of its sites were disordered, and only one of each was kept. As it's used here, it's in P-1 and is made of molecules, with 2 C26H64N4O8Zr2 in a primitive cell.", "method": "Plane-wave PAW DFT in VASP 6.6.1, at 520 eV, without spin–orbit coupling. rev-vdW-DF2 relaxed the crystal, with its cell and in its starting symmetry unless a mode at Γ proved clearly unstable, and the free molecule. r²SCAN-D4, r²SCAN+rVV10 and, in all but the dearest crystals, PBE0-D4 are single points on those structures. The compound is taken to stay this crystal and to evaporate whole: melting, other crystal forms, the loss of a ligand and decomposition weren't calculated, so a value doesn't show that it can be sublimed. Each molecule is in a cube that keeps it over 9 Å from its images, with a dipole correction. The crystal's k-mesh is 2×2×1 for its energies, in a primitive cell of 9.2×12.7×16.6 Å, and repeats over at least 10.5 Å for its relaxation. PBE0's exact exchange is cut off at 7 Å in both phases. No other size of molecule was tried in the vapour. Its vibrations weren't calculated, so it has no vapour pressure, and the crystal's stability is untested.", "known_errors": ["In a check against measurements, rev-vdW-DF2 met our marks for enthalpies and temperatures, but missed our mark for changes between like compounds. They're mostly halides, carbonyls, cyclopentadienyls and β-diketonates, with no amide or alkoxide. Some vibrations, single points and gases' shapes were redone after its first scores.", "On 69 measured crystals the enthalpy's mean error was 13% in rev-vdW-DF2, 13% in r²SCAN-D4, 19% in r²SCAN+rVV10 and 11% in PBE0-D4, with biases of +8%, +3%, +17% and +3%. Part of that is the measurements', as two of one compound differ by 13% on average, in the 39 that have several. In rev-vdW-DF2 the change between 92 like pairs was off by 14 kJ/mol (81% of its mean size), with the right sign in 40 of the 53 changes of 10 kJ/mol or more.", "On 29, the kelvins at which a measured pressure is reached were off by 8%, 12%, 8% and 12%, in that order of methods, and the pressures by a mean 1.0, 1.6, 1.0 and 1.7 powers of ten. For the 16 metal-organics, hypothetical packings included, log10 of the calculated pressure over the measured one averaged +1.2, +1.9, +0.1 and +2.4, and 9 M(acac)3's entropies of sublimation were 12 to 20% too high, which r²SCAN+rVV10's high enthalpies offset.", "Hypothetical packings were off by 24% in 25 enthalpies and 15% in 6 temperatures, in rev-vdW-DF2. The worst temperature, ZrBr4's, was off by -44%.", "A second DFT program, our DFT code, repeated 44 early crystals' static energies on the same structures. It differed by a mean 1.5% in r²SCAN+rVV10, but was always lower in rev-vdW-DF2: by 4 to 7% for compounds with carbon, and by up to 18% for halides.", "In small crystals, 680 eV (six tested) or finer grids (five) moved the static energies by 0.6% at most. Another 3 Å on the least vacuum and the mesh's least repeat (eleven) moved them by up to 0.3%, or 2% in SbI3. A larger cell for the vibrations moved six crystals' entropies by up to 1.6%, and their lowest optical modes by up to 7%, but in 39 whose first cell had forces of over 0.04 eV/Å it moved the entropy by up to 6%, and in 17 of those a low mode by 10 to 58%. ", "For a random 30 early molecules of over 35 atoms, a longer search of the gas's shapes, from another seed, gained at most 0.6 kJ/mol (0.3% of the static energy). "], "spin": {"net_unpaired_electrons": "0", "about": "No other spin of the crystal's own molecule was calculated. The monomer's spin was chosen separately."}, "sublimation": [{"change": "Zr2(C7H17N2O)2(OEt)6, crystal → Zr2(C7H17N2O)2(OEt)6, gas", "static_energy_kJ_per_mol": {"rev-vdW-DF2": 194.9, "r²SCAN-D4": 169.6, "r²SCAN+rVV10": 203.6, "PBE0-D4": 154.7, "range": "48.9 kJ/mol, 27% of their mean size"}, "enthalpy_at_298_K_kJ_per_mol_guessed_as_2RT_less": {"rev-vdW-DF2": 189.9, "r²SCAN-D4": 164.6, "r²SCAN+rVV10": 198.7, "PBE0-D4": 149.8, "range": "48.9 kJ/mol, 28% of their mean size"}}, {"change": "1/2 Zr2(C7H17N2O)2(OEt)6, crystal → ZrC13H32N2O4 (the monomer), gas", "static_energy_kJ_per_mol": {"rev-vdW-DF2": 174.5, "r²SCAN-D4": 162.6, "r²SCAN+rVV10": 184.7, "PBE0-D4": 145.4, "range": "39.3 kJ/mol, 24% of their mean size"}, "enthalpy_at_298_K_kJ_per_mol_guessed_as_2RT_less": {"rev-vdW-DF2": 169.5, "r²SCAN-D4": 157.7, "r²SCAN+rVV10": 179.8, "PBE0-D4": 140.4, "range": "39.4 kJ/mol, 24% of their mean size"}}], "parts_of_the_first_static_energy_kJ_per_mol": {"parting_the_rigid_molecules_in_rev-vdW-DF2": 206.2, "their_relaxing_in_the_gas_in_rev-vdW-DF2": -11.3, "the_D4_term_of_r²SCAN-D4": 117.1, "the_D4_term_of_PBE0-D4": 181.1}, "in_rev-vdW-DF2": {"mean_bonds_Å": {"relaxed_crystal": {"Zr–O": 2.071, "Zr–N": 2.554, "Zr to Zr (bridged, and perhaps no bond)": 3.573}, "gas": {"Zr–O": 2.072, "Zr–N": 2.542, "Zr to Zr (bridged, and perhaps no bond)": 3.59}}, "crystal": {"density_g_per_cm3": 1.374, "short_contacts_between_molecules_Å": {"O···H": 2.35, "C···H": 2.67, "H···H": 2.2}, "space_group": "P-1", "hall_symbol": "-P 1", "cell_Å_and_degrees": [9.185, 12.749, 16.645, 71.723, 76.674, 82.386], "fractional_sites": "Zr 0.9877 0.3582 0.0081; Zr 0.5673 0.3596 0.5091; O 0.8607 0.2993 0.9529; O 0.1812 0.3247 0.9365; O 0.0175 0.2299 0.1120; O 0.9105 0.5263 0.9474; O 0.7707 0.3096 0.4597; O 0.4503 0.3281 0.4342; O 0.5008 0.2290 0.6118; O 0.6225 0.5306 0.4485; N 0.8129 0.9915 0.2666; N 0.7509 0.3462 0.1244; N 0.6599 0.9961 0.7734; N 0.6876 0.3579 0.6342; C 0.8284 0.8759 0.2676; C 0.8206 0.9993 0.3510; C 0.8372 0.1196 0.9381; C 0.4378 0.2589 0.9449; C 0.8452 0.5895 0.8038; C 0.8530 0.2429 0.8938; C 0.2912 0.2395 0.9255; C 0.9274 0.0536 0.1980; C 0.7896 0.5585 0.9011; C 0.9082 0.1787 0.1837; C 0.7582 0.4043 0.1874; C 0.6102 0.3844 0.0928; C 0.7524 0.2248 0.1658; C 0.7107 0.8839 0.7699; C 0.5568 0.9922 0.8552; C 0.9678 0.1635 0.4630; C 0.4372 0.1422 0.4287; C 0.7976 0.5905 0.3102; C 0.9039 0.2743 0.4119; C 0.3549 0.2541 0.4282; C 0.5916 0.0566 0.6992; C 0.7690 0.5694 0.4073; C 0.5623 0.1813 0.6865; C 0.5924 0.4119 0.6965; C 0.8351 0.4056 0.6069; C 0.7071 0.2366 0.6751; H 0.9397 0.8352 0.2806; H 0.8183 0.8704 0.2043; H 0.7394 0.8301 0.3178; H 0.9342 0.9720 0.3665; H 0.7381 0.9466 0.4010; H 0.7937 0.0848 0.3543; H 0.9362 0.0825 0.9664; H 0.8270 0.0765 0.8919; H 0.7372 0.1059 0.9907; H 0.4779 0.3399 0.9034; H 0.5254 0.1942 0.9339; H 0.4219 0.2577 0.0129; H 0.9080 0.6646 0.7804; H 0.7488 0.6061 0.7713; H 0.9175 0.5212 0.7853; H 0.9553 0.2551 0.8419; H 0.7564 0.2789 0.8622; H 0.3098 0.2357 0.8582; H 0.2508 0.1583 0.9685; H 0.9204 0.0395 0.1368; H 0.0425 0.0238 0.2101; H 0.7227 0.6291 0.9194; H 0.7170 0.4886 0.9213; H 0.9253 0.1971 0.2417; H 0.7562 0.4942 0.1555; H 0.8626 0.3785 0.2115; H 0.6618 0.3852 0.2429; H 0.6059 0.3458 0.0429; H 0.6058 0.4749 0.0650; H 0.5121 0.3620 0.1465; H 0.7262 0.1874 0.1197; H 0.6643 0.2043 0.2254; H 0.7652 0.8397 0.8248; H 0.7936 0.8873 0.7097; H 0.6166 0.8355 0.7714; H 0.4530 0.9503 0.8628; H 0.6131 0.9469 0.9090; H 0.5228 0.0762 0.8604; H 0.8842 0.1008 0.4837; H 0.9988 0.1708 0.5211; H 0.0689 0.1339 0.4236; H 0.3606 0.0828 0.4281; H 0.4857 0.1082 0.4870; H 0.5288 0.1503 0.3716; H 0.7794 0.5158 0.2951; H 0.9141 0.6124 0.2806; H 0.7235 0.6595 0.2802; H 0.9879 0.3375 0.3926; H 0.8818 0.2669 0.3511; H 0.3097 0.2905 0.3682; H 0.2571 0.2433 0.4830; H 0.4840 0.0222 0.7028; H 0.6697 0.0468 0.6402; H 0.8535 0.5063 0.4342; H 0.7800 0.6459 0.4228; H 0.4800 0.1954 0.7432; H 0.4836 0.3753 0.7214; H 0.5740 0.5008 0.6641; H 0.6475 0.4013 0.7516; H 0.8895 0.3888 0.6630; H 0.8200 0.4958 0.5788; H 0.9076 0.3693 0.5586; H 0.7438 0.2188 0.7373; H 0.7964 0.2034 0.6310"}, "gas": {"Zr2(C7H17N2O)2(OEt)6": {"search": "The learned potential OrbMol-v2 relaxed 48 shaken starts, with any groups turned, and no other isomer tried. DFT relaxed the shape that it has in the crystal's start, and the potential's lowest. The second ended lower, by 5.1 kJ/mol.", "ligand_atoms_at_bonding_distance": "Zr has 1 N and 5 O (×2)", "dipole_D": 0.43, "structure_Å": "Zr 0.065 1.679 0.801; Zr -0.032 -1.509 -0.848; O 0.058 3.469 -0.036; O -1.808 1.702 1.428; O 1.827 -1.773 -1.433; O -0.298 -3.208 0.115; O 0.947 1.977 2.592; O -0.893 -1.960 -2.625; O 0.057 0.695 -1.159; O 0.115 -0.500 1.074; N 3.625 3.967 4.218; N -3.514 -4.367 -3.669; N 2.575 1.886 0.456; N -2.558 -1.294 -0.667; C 3.539 5.206 4.978; C 4.455 2.996 4.918; C -3.401 -5.783 -3.984; C -4.330 -3.682 -4.662; C -1.877 4.585 -0.982; C -2.392 3.397 3.064; C 2.537 -3.911 -2.330; C -0.578 -5.608 -0.003; C 0.871 0.677 -3.494; C 1.205 -1.525 3.012; C -0.379 4.624 -0.700; C -2.880 2.338 2.082; C 2.784 -2.409 -2.244; C -0.019 -4.417 0.769; C 2.293 3.445 3.921; C -2.194 -3.757 -3.523; C 0.045 1.377 -2.425; C -0.099 -1.081 2.371; C 2.280 2.333 2.866; C -2.218 -2.374 -2.862; C 3.256 0.583 0.593; C 2.973 2.497 -0.823; C -3.056 -0.020 -1.222; C -3.099 -1.470 0.692; C 2.941 2.796 1.567; C -2.976 -2.424 -1.528; H 3.054 5.066 5.973; H 2.955 5.949 4.414; H 4.548 5.611 5.145; H 4.009 2.680 5.891; H 5.443 3.435 5.120; H 4.604 2.096 4.304; H -2.890 -5.966 -4.959; H -2.828 -6.296 -3.196; H -4.403 -6.235 -4.035; H -3.863 -3.694 -5.676; H -5.314 -4.171 -4.731; H -4.493 -2.633 -4.375; H -2.128 3.708 -1.600; H -2.197 5.493 -1.519; H -2.445 4.516 -0.042; H -1.721 2.945 3.810; H -3.242 3.865 3.585; H -1.828 4.181 2.534; H 1.541 -4.105 -2.757; H 3.294 -4.394 -2.968; H 2.581 -4.366 -1.328; H -0.138 -5.649 -1.011; H -0.347 -6.551 0.518; H -1.671 -5.527 -0.105; H 1.918 0.557 -3.177; H 0.856 1.281 -4.416; H 0.464 -0.319 -3.722; H 0.999 -2.050 3.958; H 1.751 -2.212 2.345; H 1.845 -0.659 3.238; H 0.176 4.740 -1.655; H -0.135 5.514 -0.084; H -3.481 1.576 2.619; H -3.550 2.798 1.327; H 2.754 -1.966 -3.260; H 3.795 -2.213 -1.833; H 1.078 -4.532 0.888; H -0.451 -4.399 1.792; H 1.676 4.270 3.527; H 1.781 3.062 4.838; H -1.585 -4.407 -2.872; H -1.661 -3.676 -4.501; H 0.415 2.404 -2.265; H -1.004 1.466 -2.770; H -0.607 -0.339 3.013; H -0.769 -1.949 2.256; H 2.818 1.447 3.268; H -2.704 -1.647 -3.547; H 2.948 -0.082 -0.227; H 2.976 0.107 1.539; H 4.358 0.716 0.569; H 2.429 3.441 -0.960; H 2.725 1.813 -1.645; H 4.063 2.694 -0.845; H -2.634 0.143 -2.222; H -4.163 -0.040 -1.301; H -2.756 0.805 -0.561; H -2.724 -2.416 1.108; H -2.769 -0.632 1.320; H -4.207 -1.499 0.675; H 2.548 3.795 1.314; H 4.043 2.875 1.668; H -2.709 -3.354 -1.001; H -4.074 -2.417 -1.680"}, "ZrC13H32N2O4 (the monomer)": {"search": "The learned potential OrbMol-v2 relaxed 48 shaken starts, with its groups turned and its ligands swung about the metal. DFT relaxed the shape that it has in the crystal's start, and the potential's lowest. The second ended lower, by 1.3 kJ/mol. The potential then pulled loose donor atoms onto the metal, and searched again if that helped. DFT relaxed the result, which lowered it by 5.8 kJ/mol.", "net_unpaired_electrons": 0, "ligand_atoms_at_bonding_distance": "Zr has 2 N and 4 O", "dipole_D": 2.55, "structure_Å": "Zr 0.286 0.029 0.123; O -0.970 0.486 -1.358; O 1.698 -0.998 -0.769; O 1.290 1.685 0.452; O 0.044 -0.904 1.940; N -1.227 -2.222 -0.016; N -1.494 1.154 1.548; C -0.292 -3.271 -0.460; C -2.362 -2.169 -0.949; C -0.182 2.415 -2.631; C 2.318 -1.127 -3.104; C 3.582 1.981 -0.292; C -1.159 1.248 -2.523; C 2.650 -1.499 -1.663; C 2.342 2.606 0.336; C -1.654 -2.464 1.390; C -1.281 -1.243 2.246; C -0.872 1.794 2.722; C -2.355 2.122 0.855; C -2.252 -0.043 1.948; H -0.775 -4.270 -0.444; H 0.589 -3.279 0.195; H 0.040 -3.053 -1.485; H -2.901 -3.138 -0.987; H -1.991 -1.920 -1.952; H -3.066 -1.380 -0.655; H -0.281 3.085 -1.762; H -0.369 2.997 -3.547; H 0.857 2.048 -2.657; H 1.325 -1.514 -3.383; H 3.064 -1.543 -3.800; H 2.302 -0.032 -3.225; H 3.926 1.125 0.308; H 4.398 2.719 -0.355; H 3.359 1.620 -1.308; H -2.200 1.638 -2.542; H -1.053 0.594 -3.414; H 2.703 -2.604 -1.563; H 3.652 -1.108 -1.395; H 2.591 3.003 1.342; H 2.007 3.469 -0.276; H -1.118 -3.341 1.786; H -2.737 -2.685 1.440; H -1.367 -1.518 3.318; H -0.261 2.642 2.385; H -0.221 1.070 3.227; H -1.651 2.153 3.426; H -2.787 1.653 -0.038; H -1.742 2.979 0.538; H -3.167 2.490 1.515; H -2.922 -0.292 1.112; H -2.896 0.171 2.827"}}}, "run_times": ["r²SCAN single point on a molecule, to choose its spin, in VASP (104 atoms): 109 s on 32 vCPUs (AMD EPYC).", "rev-vdW-DF2 relaxation of a crystal and its cell in VASP (208 atoms): 3,085 s on 32 vCPUs (Intel Xeon).", "single points on a crystal, up to r²SCAN+rVV10, in VASP (208 atoms): 880 s on 32 vCPUs (Intel Xeon).", "single points on a crystal, up to PBE0, in VASP (208 atoms): 6,613 s on 32 vCPUs (Intel Xeon).", "rev-vdW-DF2 single point on a molecule in its crystal's shape, in VASP, 2 runs (104 atoms): 378 to 450 s each on 32 vCPUs (AMD EPYC, Intel Xeon).", "a search of a molecule's shapes, with the learned potential OrbMol-v2, 4 runs (52 to 104 atoms): 188 to 581 s each on 8 vCPUs (AMD EPYC, Intel Xeon).", "rev-vdW-DF2 relaxation of a molecule in VASP, 2 runs (104 atoms): 2,982 to 5,195 s each on 32 vCPUs (AMD EPYC, Intel Xeon).", "single points on a molecule, up to r²SCAN+rVV10, in VASP (104 atoms): 919 s on 32 vCPUs (AMD EPYC).", "single points on a molecule, up to PBE0, in VASP (104 atoms): 3,200 s on 32 vCPUs (AMD EPYC).", "r²SCAN single point on a molecule, to choose its spin, in VASP (52 atoms): 80 s on 16 vCPUs (Intel Xeon).", "rev-vdW-DF2 relaxation of a molecule in VASP, 3 runs (52 atoms): 1,656 to 2,189 s each on 16 vCPUs (Intel Xeon).", "single points on a molecule, up to r²SCAN+rVV10, in VASP (52 atoms): 759 s on 16 vCPUs (Intel Xeon).", "single points on a molecule, up to PBE0, in VASP (52 atoms): 718 s on 16 vCPUs (AMD EPYC)."]}